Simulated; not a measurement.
{"formula": "Ta3O2", "space_group": "Aem2", "property": "band gap", "method": {"name": "HSE06, without phonons or spin–orbit coupling, but for the values that name the coupling", "program": "dft", "known_error": "In our tests HSE06 closed several narrow gaps, of up to 0.3 eV, and an optical one of 0.75 eV. A zero can also be false where the real crystal has a lower symmetry."}, "notes": ["The calculation keeps the crystal's symmetry, so it could miss a gap that needs orbitals or charges to order, or atoms to pair."], "caution": "The crystal's structure or ground state is in some doubt; see the notes after the results.", "values": {"band_gap_eV": 0.0, "band_gap_with_spin_orbit_eV": 0.0}, "structure": {"cell": {"a": 6.854, "b": 15.529, "c": 5.346}, "sites": [["Ta", "4c", 0.0099, 0.25, 0], ["Ta", "4c", 0.3525, 0.25, 0.2763], ["Ta", "8d", 0.1146, 0.0933, 0.2586], ["Ta", "8d", 0.2926, 0.1518, 0.7396], ["O", "8d", 0.166, 0.0381, 0.8887], ["O", "8d", 0.4079, 0.1175, 0.3617]], "relaxed_in": "r²SCAN", "starting_structure": "a calculated one from the Open Quantum Materials Database"}, "ground_state": {"method": "r²SCAN", "program": "dft", "energy_above_hull_meV_per_atom": 85, "band_gap_eV": 0.0, "band_gap_with_spin_orbit_eV": 0.0, "magnetic_order": "none"}, "notes_on_the_results": {"notes": ["The valence and conduction bands overlap, by at least 0.39 eV.", "When HSE06 is made self-consistent with spin–orbit coupling, any gap is still under 0.05 eV.", "The remaining notes are on the crystal's structure and ground state.", "The ground state's bands, in r²SCAN, touch or overlap only slightly, and that functional can close a real gap."]}, "run_times": {"this_property": ["HSE06 single point with band energies (20 atoms, 48 k-points, bands at 6 k-points): 3.8 min on 16 vCPUs (Intel Xeon).", "HSE06 single point (20 atoms, 48 k-points): 2.4 min on 16 vCPUs (Intel Xeon).", "HSE06+SOC single point with band energies (20 atoms, 48 k-points, bands at 2 k-points): 22 min on 16 vCPUs (AMD EPYC).", "Together these used 7.6 vCPU-hours."]}}